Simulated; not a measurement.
{"formula": "Mo6SbS8", "space_group": "R-3", "property": "surface energy and work function", "of": {"face": "(1 0 -1 1)", "termination": "half a plane of Sb, with S at 0.83 Å beneath it as cut"}, "method": {"name": "r²SCAN on a slab", "program": "dft"}, "notes": ["The cut leaves half of one plane on each side, and a face that ends in a whole plane can have very different values.", "The cut breaks 4.7 Mo–S (2.57 Å), 2.4 Mo–Mo (3.25 Å) and 2.4 Sb–S (2.66 Å) bonds per nm², besides 7.1 Sb–S (3.07 Å) contacts, for the two new faces together.", "The slab is bare and stoichiometric. A learned potential (PET-OMat) chose its cut and starting positions, from which r²SCAN relaxed it.", "The values leave out spin–orbit coupling."], "caution": "Some of these results are doubtful; see the notes after them.", "values": {"surface_energy_J_per_m2": null, "work_function_eV": null}, "structure": {"cell": {"a": 9.249, "c": 11.221}, "sites": [["Mo", "18f", 0.0159, 0.1738, 0.4011], ["Sb", "3a", 0, 0, 0], ["S", "6c", 0, 0, 0.2374], ["S", "18f", 0.0053, 0.3804, 0.2528]], "relaxed_in": "r²SCAN", "starting_structure": "a calculated one from the Materials Project", "slab": {"atoms": 60, "thickness_A": 13.0, "surface_cell": {"a": 6.52, "b": 13.04, "gamma": 89.6}}}, "ground_state": {"method": "r²SCAN", "program": "dft", "energy_above_hull_meV_per_atom": 88, "magnetic_order": "none"}, "notes_on_the_results": {"notes": ["More than 3.5 Å below the face, neighbouring atoms move 0.6 Å against each other as the slab relaxes, so it may no longer be a piece of this crystal. So its figures are unreliable, and none is given as a value."], "on_the_method": {"known_error": "None applies, since it gives no value."}}, "run_times": {"this_property": ["The learned potential PET-OMat, first guess at the structure, which DFT may not use (15 atoms): 13 s on 4 vCPUs (AMD EPYC).", "The learned potential PET-OMat, screening and relaxations of candidate slabs, 3 runs (at most 112 atoms): from 72 s (1 face) to 4.4 min (14 faces) on 16 vCPUs, summing to 7.1 min.", "r²SCAN relaxation in a fixed cell, 4 runs (cell with vacuum): from 57 s (45 atoms, 24 k-points, 7 steps) to 2.1 min (60 atoms, 18 k-points, 10 steps) on 16 vCPUs (AMD EPYC), summing to 5.9 min.", "r²SCAN single point, 8 runs: from 36 s (15 atoms, 810 k-points) to 1.9 min (30 atoms, 450 k-points) on 16 vCPUs, summing to 9.5 min.", "Together these used 6.0 vCPU-hours.", "These runs were for 4 cuts of its faces together."]}}